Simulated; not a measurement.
{"material": "GaN/In₀.₁₈₇₅Al₀.₁₈₇₅Ga₀.₆₂₅N on GaN(0001)", "family": "junctions of wurtzite nitrides and oxides", "design": {"substrate": "GaN", "face": "0001", "first": "GaN", "second": "In0.1875Al0.1875Ga0.625N"}, "junction": "GaN/In₀.₁₈₇₅Al₀.₁₈₇₅Ga₀.₆₂₅N on GaN(0001)", "substrate": "GaN", "face": "0001", "method": "VASP. Each layer is strained to the substrate's lattice and relaxed in r²SCAN+rVV10. Its band edges are HSE06's, plus the shift that spin–orbit coupling gives the valence edge in r²SCAN. A superlattice of the two, relaxed in r²SCAN, lines them up. An alloy's conduction edge is the centre of its lowest unfolded valley.", "check_against_measurements": {"summary": "Against ten measured wurtzite junctions, all with GaN or ZnO as one side, changes in the barrier for holes were worse than predicting none. That comes from ScAlN on GaN, which missed a second-hand value (Jin et al., 2020, as quoted by Lonergan et al., 2026) by 0.79 eV. Our DFT code gives the same barrier within 0.01, and the cause is unchecked. Scandium was left out of these rules after that was seen. The other nine missed by 0.07 on average, where their measured barriers average only 0.11 and none is over 0.25, so they miss the bar too. Of four barriers for electrons, two came out at about half the measured value, and one at over twice it. Larger barriers are unchecked, and the gaps weren't scored.", "properties": {"barrier for electrons": {"bar": "missed, with only four measured junctions against the six needed, which were 0.18 eV off on barriers that average 0.33", "least_change_taken_as_resolved": "0.35 eV"}, "barrier for holes": {"bar": "missed, with an error in a change of 0.25 eV, or 0.09 without one junction with scandium, where predicting no change has 0.17 and the bar is half of that", "least_change_taken_as_resolved": "0.35 eV"}}, "failed": {"barrier for holes, counting one junction with scandium, which was then left out of the family": "an error in a change of 0.25 eV, against a bar of 0.09 and 0.17 for predicting no change"}}, "limits": "The atoms are at rest and the interfaces abrupt. Each layer is taken as coherent and uniform, whether or not it could be grown so. This method's gaps are mostly too small, by up to about 0.3 eV in cubic III–V compounds, 0.5 in cubic II–VI ones and 0.9 in ZnO, so it can close a narrow gap that is really open. On this polar face the layers' polarisation gives them fields. The barriers are the steps at the interfaces, without those. An alloy's small cell can split its top valence bands without any strain, which lifts its valence edge. The small cell also mixes the valleys, so the conduction edge can lie 0.3 eV above the cell's lowest level, and is then uncertain by about 0.1. The line-up is the mean over two cuts of the alloy's cell, of which the first is shown.", "definition": "A barrier is the step in energy that a carrier meets in passing from the first layer into the second, as the mean of the superlattice's two interfaces. For electrons it is the second layer's conduction edge less the first's, and for holes the first layer's valence edge less the second's.", "barriers_eV": {"HSE06": {"electrons": -0.279, "holes": -0.051}, "HSE06 with spin–orbit coupling": {"electrons": -0.279, "holes": -0.049}}, "alignment_as_calculated": "of type I, with both carriers in the second layer, though its smaller barrier is near enough to zero for the method's error to change the type", "fields_along_0001_in_the_superlattices_layers_MV_per_cm": [1.0, -1.0], "first_layer": {"material": "GaN", "cell": "four atoms", "unstrained_a_by_Vegards_law_A": 3.182, "mean_strain_in_plane_percent": 0.0, "strain_along_growth_axis_percent": -0.0, "mean_tensile_stress_in_plane_GPa": 0.0, "mean_bond_lengths_A": {"Ga–N": 1.947}, "band_gap_eV": {"HSE06": 3.224, "HSE06 with spin–orbit coupling": 3.223}, "HSE06_valleys_above_conduction_edge_eV": {"Γ": [-0.0], "U": [2.18, 2.18, 2.18], "K": [3.11], "M": [3.15, 3.15, 3.15]}, "r2SCAN_splitting_of_top_two_valence_bands_eV": 0.004, "structure_before_relaxing": {"cell_A": [[3.182, 0.0, 0.0], [-1.591, 2.756, 0.0], [0.0, 0.0, 5.181]], "symbols": ["Ga", "N", "Ga", "N"], "positions_A": [[0.0, 1.837, 1.295], [0.0, 1.837, 3.238], [1.591, 0.919, 3.886], [1.591, 0.919, 0.648]]}, "structure_after_relaxing": {"cell_A": [[3.182, 0.0, 0.0], [-1.591, 2.756, 0.0], [0.0, 0.0, 5.181]], "symbols": ["Ga", "N", "Ga", "N"], "positions_A": [[0.0, 1.837, 1.291], [0.0, 1.837, 3.243], [1.591, 0.919, 3.881], [1.591, 0.919, 0.652]]}}, "second_layer": {"material": "In0.1875Al0.1875Ga0.625N", "cell": "one special quasirandom structure of 32 atoms", "unstrained_a_by_Vegards_law_A": 3.235, "mean_strain_in_plane_percent": -1.64, "strain_along_growth_axis_percent": 0.96, "mean_tensile_stress_in_plane_GPa": -7.1, "mean_bond_lengths_A": {"Al–N": 1.891, "Ga–N": 1.947, "In–N": 2.091}, "band_gap_eV": {"HSE06": 2.894, "HSE06 with spin–orbit coupling": 2.895}, "HSE06_valleys_above_conduction_edge_eV": {"Γ": [0.0], "U": [2.22, 2.2, 2.25], "K": [2.99], "M": [3.31, 3.32, 3.37]}, "r2SCAN_splitting_of_top_two_valence_bands_by_strain_and_the_cells_low_symmetry_eV": 0.11, "structure_before_relaxing": {"cell_A": [[6.364, 0.0, 0.0], [-3.182, 5.511, 0.0], [0.0, 0.0, 10.586]], "symbols": ["Ga", "N", "Al", "N", "Ga", "N", "Ga", "N", "Al", "N", "Ga", "N", "Ga", "N", "In", "N", "Ga", "N", "In", "N", "Ga", "N", "Ga", "N", "In", "N", "Ga", "N", "Ga", "N", "Al", "N"], "positions_A": [[0.0, 1.837, 1.323], [0.0, 1.837, 3.308], [1.591, 0.919, 3.97], [1.591, 0.919, 0.662], [0.0, 1.837, 6.616], [0.0, 1.837, 8.601], [1.591, 0.919, 9.263], [1.591, 0.919, 5.955], [-1.591, 4.593, 1.323], [-1.591, 4.593, 3.308], [0.0, 3.674, 3.97], [0.0, 3.674, 0.662], [-1.591, 4.593, 6.616], [-1.591, 4.593, 8.601], [0.0, 3.674, 9.263], [0.0, 3.674, 5.955], [3.182, 1.837, 1.323], [3.182, 1.837, 3.308], [4.773, 0.919, 3.97], [4.773, 0.919, 0.662], [3.182, 1.837, 6.616], [3.182, 1.837, 8.601], [4.773, 0.919, 9.263], [4.773, 0.919, 5.955], [1.591, 4.593, 1.323], [1.591, 4.593, 3.308], [3.182, 3.674, 3.97], [3.182, 3.674, 0.662], [1.591, 4.593, 6.616], [1.591, 4.593, 8.601], [3.182, 3.674, 9.263], [3.182, 3.674, 5.955]]}, "structure_after_relaxing": {"cell_A": [[6.364, 0.0, 0.0], [-3.182, 5.511, 0.0], [0.0, 0.0, 10.583]], "symbols": ["Ga", "N", "Al", "N", "Ga", "N", "Ga", "N", "Al", "N", "Ga", "N", "Ga", "N", "In", "N", "Ga", "N", "In", "N", "Ga", "N", "Ga", "N", "In", "N", "Ga", "N", "Ga", "N", "Al", "N"], "positions_A": [[0.014, 1.832, 1.338], [0.112, 1.862, 3.286], [1.59, 0.927, 3.928], [1.593, 0.865, 0.664], [0.033, 1.818, 6.616], [0.031, 1.728, 8.54], [1.587, 0.897, 9.271], [1.605, 0.921, 5.85], [-1.607, 4.59, 1.351], [-1.614, 4.634, 3.286], [-0.024, 3.664, 3.991], [-0.127, 3.65, 0.793], [-1.605, 4.611, 6.579], [-1.719, 4.637, 8.513], [-0.028, 3.674, 9.275], [-0.007, 3.665, 5.975], [3.181, 1.861, 1.261], [3.046, 1.881, 3.221], [4.745, 0.962, 4.041], [4.785, 1.035, 0.586], [3.149, 1.836, 6.666], [3.162, 1.875, 8.628], [4.786, 0.927, 9.209], [4.76, 0.919, 6.142], [1.634, 4.595, 1.346], [1.587, 4.494, 3.439], [3.186, 3.655, 3.999], [3.333, 3.658, 0.539], [1.609, 4.569, 6.641], [1.717, 4.607, 8.594], [3.207, 3.681, 9.228], [3.19, 3.649, 5.951]]}}, "superlattice_before_relaxing": {"cell_A": [[6.364, 0.0, 0.0], [-3.182, 5.511, 0.0], [0.0, 0.0, 31.417]], "symbols": ["Ga", "N", "Ga", "N", "Ga", "N", "Ga", "N", "Ga", "N", "Ga", "N", "Ga", "N", "Ga", "N", "Ga", "N", "Ga", "N", "Ga", "N", "Ga", "N", "Ga", "N", "Ga", "N", "Ga", "N", "Ga", "N", "Ga", "N", "Ga", "N", "Ga", "N", "Ga", "N", "Ga", "N", "Ga", "N", "Ga", "N", "Ga", "N", "Ga", "N", "Al", "N", "Ga", "N", "Ga", "N", "Al", "N", "Ga", "N", "Ga", "N", "In", "N", "Ga", "N", "In", "N", "Ga", "N", "Ga", "N", "In", "N", "Ga", "N", "Ga", "N", "Al", "N", "Ga", "N", "Al", "N", "Al", "N", "Ga", "N", "Ga", "N", "In", "N", "In", "N", "Ga", "N"], "positions_A": [[0.0, 1.837, 1.291], [-0.0, 1.837, 3.243], [1.591, 0.919, 3.881], [1.591, 0.919, 0.652], [0.0, 1.837, 6.471], [-0.0, 1.837, 8.423], [1.591, 0.919, 9.062], [1.591, 0.919, 5.833], [0.0, 1.837, 11.652], [-0.0, 1.837, 13.604], [1.591, 0.919, 14.243], [1.591, 0.919, 11.014], [-1.591, 4.593, 1.291], [-1.591, 4.593, 3.243], [-0.0, 3.674, 3.881], [0.0, 3.674, 0.652], [-1.591, 4.593, 6.471], [-1.591, 4.593, 8.423], [-0.0, 3.674, 9.062], [0.0, 3.674, 5.833], [-1.591, 4.593, 11.652], [-1.591, 4.593, 13.604], [-0.0, 3.674, 14.243], [0.0, 3.674, 11.014], [3.182, 1.837, 1.291], [3.182, 1.837, 3.243], [4.773, 0.919, 3.881], [4.773, 0.919, 0.652], [3.182, 1.837, 6.471], [3.182, 1.837, 8.423], [4.773, 0.919, 9.062], [4.773, 0.919, 5.833], [3.182, 1.837, 11.652], [3.182, 1.837, 13.604], [4.773, 0.919, 14.243], [4.773, 0.919, 11.014], [1.591, 4.593, 1.291], [1.591, 4.593, 3.243], [3.182, 3.674, 3.881], [3.182, 3.674, 0.652], [1.591, 4.593, 6.471], [1.591, 4.593, 8.423], [3.182, 3.674, 9.062], [3.182, 3.674, 5.833], [1.591, 4.593, 11.652], [1.591, 4.593, 13.604], [3.182, 3.674, 14.243], [3.182, 3.674, 11.014], [0.014, 1.832, 16.88], [0.112, 1.862, 18.828], [1.59, 0.927, 19.47], [1.593, 0.865, 16.207], [0.033, 1.818, 22.159], [0.031, 1.728, 24.082], [1.587, 0.897, 24.813], [1.605, 0.921, 21.393], [-1.607, 4.59, 16.894], [-1.614, 4.634, 18.828], [-0.024, 3.664, 19.534], [-0.127, 3.65, 16.335], [-1.605, 4.611, 22.121], [-1.719, 4.637, 24.056], [-0.028, 3.674, 24.817], [-0.007, 3.665, 21.517], [3.181, 1.861, 16.803], [3.046, 1.881, 18.764], [4.745, 0.962, 19.583], [4.785, 1.035, 16.129], [3.149, 1.836, 22.208], [3.162, 1.875, 24.17], [4.786, 0.927, 24.752], [4.76, 0.919, 21.685], [1.634, 4.595, 16.889], [1.587, 4.494, 18.981], [3.186, 3.655, 19.542], [3.333, 3.658, 16.082], [1.609, 4.569, 22.183], [1.717, 4.607, 24.137], [3.207, 3.681, 24.77], [3.19, 3.649, 21.493], [0.014, 1.832, 27.463], [0.112, 1.862, 29.411], [1.59, 0.927, 30.053], [1.593, 0.865, 26.79], [-1.607, 4.59, 27.477], [-1.614, 4.634, 29.411], [-0.024, 3.664, 30.117], [-0.127, 3.65, 26.918], [3.181, 1.861, 27.386], [3.046, 1.881, 29.347], [4.745, 0.962, 30.166], [4.785, 1.035, 26.712], [1.634, 4.595, 27.472], [1.587, 4.494, 29.564], [3.186, 3.655, 30.125], [3.333, 3.658, 26.665]]}, "superlattice_after_relaxing": {"cell_A": [[6.364, 0.0, 0.0], [-3.182, 5.511, 0.0], [0.0, 0.0, 31.417]], "symbols": ["Ga", "N", "Ga", "N", "Ga", "N", "Ga", "N", "Ga", "N", "Ga", "N", "Ga", "N", "Ga", "N", "Ga", "N", "Ga", "N", "Ga", "N", "Ga", "N", "Ga", "N", "Ga", "N", "Ga", "N", "Ga", "N", "Ga", "N", "Ga", "N", "Ga", "N", "Ga", "N", "Ga", "N", "Ga", "N", "Ga", "N", "Ga", "N", "Ga", "N", "Al", "N", "Ga", "N", "Ga", "N", "Al", "N", "Ga", "N", "Ga", "N", "In", "N", "Ga", "N", "In", "N", "Ga", "N", "Ga", "N", "In", "N", "Ga", "N", "Ga", "N", "Al", "N", "Ga", "N", "Al", "N", "Al", "N", "Ga", "N", "Ga", "N", "In", "N", "In", "N", "Ga", "N"], "positions_A": [[0.029, 1.828, 1.313], [0.016, 1.829, 3.26], [1.59, 0.904, 3.913], [1.597, 0.909, 0.55], [-0.006, 1.831, 6.483], [-0.005, 1.837, 8.433], [1.589, 0.92, 9.067], [1.589, 0.91, 5.857], [0.001, 1.84, 11.661], [0.005, 1.843, 13.608], [1.586, 0.918, 14.264], [1.588, 0.925, 11.012], [-1.589, 4.592, 1.276], [-1.591, 4.589, 3.236], [-0.003, 3.665, 3.896], [-0.012, 3.654, 0.63], [-1.592, 4.585, 6.493], [-1.593, 4.59, 8.44], [0.001, 3.674, 9.075], [-0.004, 3.669, 5.844], [-1.594, 4.602, 11.647], [-1.594, 4.609, 13.586], [-0.027, 3.678, 14.246], [0.002, 3.679, 11.025], [3.155, 1.826, 1.327], [3.166, 1.829, 3.269], [4.774, 0.906, 3.871], [4.772, 0.91, 0.824], [3.185, 1.831, 6.481], [3.183, 1.837, 8.432], [4.771, 0.916, 9.078], [4.772, 0.912, 5.83], [3.175, 1.84, 11.662], [3.17, 1.843, 13.609], [4.77, 0.947, 14.249], [4.77, 0.921, 11.03], [1.588, 4.555, 1.304], [1.59, 4.568, 3.255], [3.184, 3.667, 3.896], [3.193, 3.65, 0.646], [1.59, 4.589, 6.479], [1.589, 4.593, 8.43], [3.177, 3.673, 9.075], [3.184, 3.67, 5.845], [1.588, 4.597, 11.68], [1.587, 4.601, 13.644], [3.202, 3.679, 14.246], [3.175, 3.679, 11.025], [0.008, 1.863, 16.858], [0.122, 1.887, 18.811], [1.591, 0.934, 19.464], [1.585, 0.878, 16.23], [0.033, 1.82, 22.154], [0.034, 1.729, 24.076], [1.592, 0.899, 24.798], [1.601, 0.924, 21.386], [-1.594, 4.595, 16.874], [-1.592, 4.639, 18.814], [-0.018, 3.674, 19.544], [-0.141, 3.657, 16.182], [-1.606, 4.616, 22.113], [-1.717, 4.638, 24.047], [-0.024, 3.675, 24.799], [-0.005, 3.67, 21.52], [3.166, 1.862, 16.849], [3.05, 1.885, 18.793], [4.763, 0.97, 19.569], [4.771, 1.043, 16.187], [3.151, 1.842, 22.189], [3.165, 1.877, 24.154], [4.787, 0.929, 24.738], [4.762, 0.924, 21.672], [1.587, 4.588, 16.879], [1.586, 4.501, 18.974], [3.194, 3.669, 19.524], [3.315, 3.658, 16.181], [1.613, 4.576, 22.171], [1.721, 4.61, 24.126], [3.21, 3.681, 24.756], [3.193, 3.658, 21.48], [0.02, 1.83, 27.439], [0.121, 1.857, 29.385], [1.591, 0.921, 30.038], [1.599, 0.864, 26.773], [-1.603, 4.589, 27.455], [-1.611, 4.633, 29.387], [-0.022, 3.659, 30.077], [-0.123, 3.649, 26.901], [3.184, 1.86, 27.374], [3.05, 1.878, 29.339], [4.757, 0.96, 30.139], [4.787, 1.035, 26.698], [1.64, 4.594, 27.448], [1.594, 4.492, 29.541], [3.193, 3.656, 30.105], [3.338, 3.654, 26.65]]}, "run_times": ["r²SCAN+rVV10 relaxation of a strained layer in VASP, 2 runs (4 to 32 atoms): 84 to 1,218 s each on 16 vCPUs (AMD EPYC, Intel Xeon).", "r²SCAN and HSE06 levels of a strained layer in VASP, 2 runs (4 to 32 atoms): 319 to 2,484 s each on 16 vCPUs (AMD EPYC, Intel Xeon).", "r²SCAN levels of a strained layer, without and with spin–orbit coupling, in VASP, 2 runs (4 to 32 atoms): 88 to 1,165 s each on 16 vCPUs (AMD EPYC).", "r²SCAN relaxation of the superlattice in VASP, 2 runs (96 atoms): 1,055 to 1,467 s each on 60 vCPUs (Intel Xeon)."]}